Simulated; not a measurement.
{"formula": "AuGeTe", "space_group": "P1", "property": "plasma frequency and Fermi velocity", "method": {"name": "r²SCAN+rVV10", "program": "The DFT code and BoltzTraP2 26.3.1", "known_error": "In our tests on 28 metals, its plasma frequencies missed the measured ones by 13% in the median and were mostly too high, most of all in the magnets Fe and FeSn, at 1.7 and 2.6 times the measured."}, "notes": ["BoltzTraP2 interpolated the bands from 1850 irreducible k-points. The sums over the Fermi surface are at 300 K, without spin–orbit coupling. The plasma frequency is Drude's, unscreened. All electrons are taken to have one mean free path λ, which isn't calculated. Correlations that make electrons heavier are left out."], "caution": "Some of these results are doubtful; see the notes after them.", "structure": {"cell": {"a": 4.436, "b": 5.6, "c": 6.716, "alpha": 103.23, "beta": 93.09, "gamma": 98.3}, "sites": [["Au", "1a", 0, 0, 0], ["Au", "1a", 0.3563, 0.3625, 0.5356], ["Ge", "1a", 0.0511, 0.4147, 0.2321], ["Ge", "1a", 0.6743, 0.6727, 0.3868], ["Te", "1a", 0.4065, 0.697, 0.0201], ["Te", "1a", 0.8259, 0.1169, 0.6435]], "relaxed_in": "r²SCAN+rVV10", "starting_structure": "a calculated one from the Alexandria database"}, "values": {"plasma_frequency_eV": 0.37, "rms_fermi_velocity_1e5_m_per_s": 2.29, "resistivity_times_mean_free_path_1e-16_ohm_m2": 897, "lowest_plasma_frequency_eV": 0.27, "highest_plasma_frequency_eV": 0.47, "resistivity_times_mean_free_path_along_best_axis_1e-16_ohm_m2": 575, "resistivity_times_mean_free_path_along_worst_axis_1e-16_ohm_m2": null}, "ground_state": {"method": "r²SCAN+rVV10", "program": "dft", "energy_above_hull_meV_per_atom": 115, "magnetic_order": "none"}, "notes_on_the_results": {"notes": ["The plasma frequency is 0.47 eV at 14° from the normal to the ac plane, 0.33 at 10° from a and 0.27 at 6° from the normal to the ab plane, with a root mean square of 0.37. On their own k-mesh, these sums have 0.026 states per eV and atom at the Fermi level.", "The resistivity times λ is 575 × 10⁻¹⁶ Ω m² at 16° from the normal to the ac plane, 1100 at 10° from a and 1400 at 3° from the normal to the ab plane, with a harmonic mean of 897. A product of over 999 isn't given as a value, since it is only rough, and the k-mesh's noise can make it far too low.", "In this method it has few carriers, whose number rests on a slight overlap of the bands, so these figures are only rough.", "The remaining notes are on the crystal's structure and ground state.", "Another structure of this formula, one from Alexandria in space group Pmn2_1, lies 77 meV per atom below the crystal.", "The ground state's bands, in r²SCAN+rVV10, touch or overlap only slightly, and that functional can close a real gap."]}, "run_times": {"this_property": ["r²SCAN+rVV10 single point with band energies, 5 runs (6 atoms, 300 k-points): from 18 s (bands at 320 k-points) to 55 s (bands at 722 k-points) on 16 vCPUs (Intel Xeon), summing to 2.9 min.", "BoltzTraP2, band interpolation and Boltzmann transport, 3 runs (6 atoms, 3 bands): from 3 s (254 irreducible k-points) to 12 s (1,850 irreducible k-points) on 4 vCPUs (Intel Xeon), summing to 19 s.", "Together these used 47 vCPU-minutes."]}}